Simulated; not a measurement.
{"formula": "Y2Ru2Si2B", "space_group": "C2/m", "property": "optical response and colour of a metal", "method": {"name": "r²SCAN", "program": "dft", "known_error": "In our tests on 21 metals, its reflectance near 633 nm missed the measured one by 4 percentage points in the median, but by 19 to 28 in copper, TiN and AuAl₂, and in an earlier test by 38 in VN."}, "notes": ["The spectrum is that of independent particles, without local fields or spin–orbit coupling. The free electrons' damping isn't calculated, but taken as 0.1 eV. The transitions between bands are smeared by 0.1 eV, and their lifetimes, which would smooth peaks and dips, are left out.", "A reflectance is a flat surface's at normal incidence, and the colour is that of its mirror reflection in daylight. They and ε are means over polarisations. The film is free-standing and has that mean ε, and the sunlight is AM1.5G. The sphere is far smaller than the wavelength, and a value for a range is a mean over photon energy. The dip is the lowest clear local minimum from 390 to 750 nm, and its place is only rough.", "The lowest plasmon is taken as the first energy at which ε₁ rises through zero with an ε₂ under 2, or under 5 if that zero is sharp. The strongest peak of energy loss can lie far higher. Over 8 eV ε₁ often grazes zero, so the plasmon can be many eV wide, and another zero could have counted. Its energy hasn't been tested against measurement."], "structure": {"cell": {"a": 10.787, "b": 4.142, "c": 6.928, "beta": 128.83}, "sites": [["Y", "4i", 0.4358, 0, 0.1731], ["Ru", "4i", 0.2123, 0, 0.3172], ["Si", "4i", 0.1558, 0, 0.6009], ["B", "2a", 0, 0, 0]], "relaxed_in": "r²SCAN", "starting_structure": "a calculated one from the Alexandria database"}, "values": {"unscreened_plasma_energy_of_free_electrons_eV": 3.08, "least_unscreened_plasma_energy_over_polarisations_eV": 2.07, "polarisation_of_plasmon_and_onset": "in the direction in which the crystal conducts best", "lowest_plasmon_eV": 17.31, "interband_onset_eV": null, "reflectance_percent": {"450 nm": 44, "550 nm": 44, "633 nm": 41, "650 nm": 41}, "permittivity_at_633_nm": {"ε1": 8.1, "ε2": 13}, "dip_in_reflectance": {"wavelength_nm": 660, "reflectance_percent": 41}, "interband_ε2": {"0.5 eV": 30, "0.75 eV": 21, "1 eV": 21, "1.25 eV": 19, "1.5 eV": 17, "2 eV": 13, "3 eV": 13, "5 eV": 8.9}, "colour_CIELAB": {"L*": 72, "a*": -3, "b*": 0, "C*": 3}, "sunlight_absorbed_by_an_opaque_piece_percent": 53, "daylight_through_a_10_nm_film_percent": 29, "width_of_hyperbolic_range_eV": 0.0, "absorption_of_a_small_sphere_in_water_um2_per_um3": {"400 to 700 nm": 13, "700 to 1350 nm": 6.2}, "mean_interband_ε2_from_800_to_2500_nm": 21}, "ground_state": {"method": "r²SCAN", "program": "dft", "energy_above_hull_meV_per_atom": 0, "magnetic_order": "none"}, "notes_on_the_results": {"notes": ["The free electrons' plasma energy is 3.08 eV (3.5 along b, 3.4 nearly perpendicular to the bc plane and 2.1 at 5° from c). The plasmon is given for light polarised in the direction in which the crystal conducts best. That polarisation's ε₁ first rises through zero at 0.80 eV, but with an ε₂ of 22 that is too damped to count as a plasmon. The lowest zero that is sharp, or has little loss, is the plasmon at 17.31 eV.", "Up to 8 eV, the mean ε₂ of the transitions between bands has a local peak of 16 at 2.4 eV. For light polarised in the direction in which the crystal conducts best, the ε₂ of the transitions between bands is already over 1 at 0.3 eV, the lowest energy that is looked at, so no onset is given. A clear window, in which it stays under 1 just above the plasmon, is looked for only where the plasmon lies under 5 eV.", "At 633 nm, depending on the polarisation, the reflectance runs from 37 to 44%, a contrast of 7 points.", "The absorption of a small sphere of it in water has no strong, clear peak between 0.5 and 5 eV, but rises to 47 μm² per μm³ by 5 eV. The sphere's plasmon needs ε₁ near −3.5 and a small ε₂.", "From 3.94 eV to 5.82 eV, ε₁ is negative for one polarisation and positive for another, and that is the widest of several such stretches. But to count as hyperbolic it has to be larger in size than ε₂ in both, and no such range is 0.05 eV wide. Within that stretch it comes nearest at 4.20 eV, where ε is −1.8 + 11i at 54° from c and 2.9 + 8.6i along b."]}, "run_times": {"this_property": ["r²SCAN single point with independent-particle optics (7 atoms, 480 k-points, 57 empty bands, k·p interpolation between the k-points): 17 min on 4 vCPUs (AMD EPYC)."]}}